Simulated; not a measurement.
{"material": "amorphous SiO₂/largely crystalline HfO₂ with an oxide layer of 75% Ta and 25% B", "family": "dipole layers between amorphous silica and largely crystalline hafnia", "design": {"dopant": "Ta", "codopant": "B", "share": 25}, "added_cations_1e14_per_cm2": {"B": 1.81, "Ta": 5.44}, "method": "Learned potentials made this structure. NEP89 quenched the two films, and PET-MAD relaxed them, and then, with every mass set to 25 u, melted the middle of the stack at 5000 K, held it at 3200 K for 4.5 ps, cooled it to 1400 K in 9 ps and then to 100 K, and relaxed it. r²SCAN at 500 eV (PAW, Γ point, dipole correction) then relaxed it for up to 12 steps, towards 0.12 eV/Å. Atoms tagged 0 stayed where the potentials put them, and those tagged 2 moved as one body. The undoped stacks' and crystalline oxides' values were calculated beforehand in the DFT code, with the same PAW files. A threshold shift is the vacuum step of a blank, which is the same stack with a layer of HfO₂, less this stack's.", "check_against_measurements": "This method missed its check: for six elements, differences between mean shifts were 0.32 V off, where 0.25 was allowed and predicting no change gives 0.44. That supports a large change's direction, and not its size. The other quantities are unchecked.", "limits": "There is no silicon channel, gate metal or fixed charge, and the layer was put at the interface by hand. The potentials have no explicit long-range electrostatics. PET-MAD's energies favour large dipoles more than r²SCAN's do, so it probably exaggerates differences between layers. The slab's free faces can set its gap. The melt's height is fixed by an assumed volume for each oxide, which the added thickness mostly repeats.", "note": "This is one small glass. Its step scatters from glass to glass by 0.6 to 1.2 V, depending on the layer, so only the mean of many is a prediction. A state's shares are as the DFT code divides it among the atoms, and another division would give other shares.", "zero_of_the_shifts": "The blank only adds HfO₂ to HfO₂, which should shift nothing, yet its vacuum step lies 0.26 ± 0.05 V from that of the stack with no layer, for an unknown cause. So the zero of these shifts is unsure by about that much, and those from the blank were mostly more negative than the measured ones. This layer's mean shift is negative from the blank and positive from the stack with no layer, so the calculation doesn't show which way it moves a threshold.", "threshold_shift_of_all_cells_V": {"mean": -0.189, "standard_error": 0.071, "cells": 127, "mean_from_the_stack_with_no_layer": 0.075}, "r2SCAN": {"vacuum_step_hafnia_less_silica_eV": -1.331, "slab_gap_eV": 4.475, "highest_filled_state_shares": {"O": 0.95, "Si": 0.0, "Hf": 0.04, "Ta": 0.0, "B": 0.0}, "lowest_empty_state_shares": {"O": 0.37, "Si": 0.0, "Hf": 0.14, "Ta": 0.48, "B": 0.01}, "threshold_shift_V": -0.613, "largest_force_left_eV_per_angstrom": 0.112, "dopants": {"B": {"effective_coordination_number": 2.94, "oxygen_bond_angstrom": 1.365, "share_of_its_oxygens_on_Si": 0.33, "share_of_its_oxygens_on_Hf": 0.5}, "Ta": {"effective_coordination_number": 4.81, "oxygen_bond_angstrom": 1.923, "share_of_its_oxygens_on_Si": 0.31, "share_of_its_oxygens_on_Hf": 0.58}}, "Si_O_Si_bridges": 43, "oxygens_on_one_Si": 10, "O_O_bonds": 0}, "structure_from_the_learned_potentials": {"cell_angstrom": [10.5, 10.5, 30.0], "elements": "O O O O O Si Si O Si Si Si Si O O O O O O Si O O O Si O Si Si O Si Si O O O O O O Si O O O O Si O O O O Si Si Si O O O Si Si Si O O O O O O O Si O O O Si O O Si Si O O Hf Hf O Hf Hf O Hf O O O O O Hf O O O O Hf O O Hf Hf Hf Hf Hf O Hf O O Hf Hf O O O O O O O O Hf O O Hf O Hf O O O O O Hf O O Hf O O O O O Hf O O O O Hf O Hf O O O Hf O Ta O O O O O O O Ta O O O O Ta Ta O O Ta O B Ta O O O O B", "tags": "11100010101011010011110001001100010111001110101101010011110111000111000021212112221112111112212111112221211122222222222121111112212221112112122211111111111111111111111111", "positions_angstrom": [[7.861, 0.338, 10.584], [1.519, 7.601, 10.335], [7.94, 10.363, 13.377], [3.056, 2.138, 5.612], [9.836, 2.84, 7.904], [6.588, 8.017, 8.861], [9.412, 7.881, 11.742], [6.633, 6.939, 7.657], [2.873, 8.267, 9.739], [5.746, 5.693, 7.169], [5.203, 4.929, 13.099], [9.728, 3.36, 6.35], [9.653, 9.14, 10.706], [8.472, 2.93, 15.247], [7.892, 8.933, 8.707], [1.89, 0.313, 11.594], [4.562, 0.267, 6.779], [6.863, 2.815, 7.845], [6.433, 7.17, 11.91], [1.396, 2.748, 12.306], [5.094, 3.338, 12.816], [6.283, 7.55, 10.357], [1.737, 2.535, 6.445], [1.404, 1.349, 7.522], [3.181, 6.99, 7.025], [0.656, 6.218, 10.322], [0.522, 5.616, 8.854], [4.098, 9.515, 7.646], [8.211, 0.854, 12.101], [3.355, 10.007, 13.525], [2.936, 9.624, 8.797], [5.341, 8.984, 8.535], [10.031, 4.957, 6.475], [9.8, 1.192, 12.193], [1.696, 6.51, 6.623], [0.768, 1.473, 11.544], [3.616, 8.891, 11.082], [1.29, 7.877, 15.3], [3.284, 7.019, 8.659], [5.412, 4.876, 8.53], [3.396, 10.287, 11.92], [0.526, 1.791, 9.987], [6.074, 5.582, 11.893], [1.871, 3.975, 7.214], [3.626, 5.39, 13.125], [6.883, 3.196, 6.25], [10.291, 7.658, 14.683], [0.83, 4.219, 12.675], [3.531, 8.483, 6.523], [1.562, 4.751, 14.056], [0.426, 2.668, 5.49], [5.623, 7.229, 14.676], [5.512, 3.273, 8.645], [0.095, 1.511, 8.477], [9.669, 6.586, 10.817], [7.916, 7.676, 12.315], [1.183, 5.14, 11.402], [9.227, 1.611, 20.452], [6.562, 4.777, 6.12], [4.578, 0.918, 11.724], [7.085, 1.999, 12.215], [8.768, 9.953, 9.572], [9.449, 0.382, 8.379], [4.343, 6.039, 6.444], [8.344, 2.953, 5.642], [5.561, 2.24, 11.706], [5.522, 2.819, 10.191], [5.51, 7.804, 13.111], [0.892, 5.282, 7.315], [4.426, 1.811, 6.403], [4.299, 2.592, 7.826], [5.72, 2.302, 5.555], [7.416, 1.786, 24.08], [0.438, 2.782, 20.461], [2.163, 0.642, 24.5], [0.458, 8.098, 20.228], [3.916, 1.792, 24.08], [4.274, 9.269, 18.911], [9.039, 0.126, 19.037], [2.16, 5.896, 24.508], [0.413, 3.046, 22.501], [9.163, 8.335, 24.449], [5.723, 6.966, 20.627], [0.311, 9.744, 18.85], [3.741, 2.624, 20.289], [5.668, 0.642, 24.503], [3.015, 9.74, 16.6], [0.594, 3.073, 16.161], [2.001, 1.525, 20.221], [7.402, 2.722, 20.436], [9.747, 1.864, 17.781], [0.411, 5.571, 22.693], [3.911, 7.046, 24.078], [2.383, 10.369, 18.683], [9.164, 9.703, 22.971], [4.242, 3.429, 16.812], [7.479, 8.013, 20.406], [5.641, 4.202, 20.655], [9.193, 5.367, 19.115], [9.196, 6.922, 20.583], [9.161, 5.894, 24.51], [0.412, 1.788, 24.081], [5.665, 9.707, 22.975], [4.085, 1.257, 18.69], [5.663, 5.898, 24.507], [2.226, 9.399, 20.72], [0.417, 4.079, 18.972], [2.185, 4.082, 20.866], [7.416, 0.32, 22.682], [5.663, 3.084, 24.455], [9.164, 3.08, 24.463], [2.162, 9.709, 22.971], [2.16, 8.337, 24.443], [0.412, 8.297, 22.491], [7.414, 7.043, 24.08], [0.412, 0.324, 22.685], [9.163, 4.453, 22.988], [7.423, 3.043, 22.502], [5.659, 8.338, 24.449], [4.255, 7.542, 15.527], [3.914, 8.298, 22.491], [7.407, 6.486, 18.86], [2.034, 5.444, 19.105], [2.046, 6.824, 20.655], [2.182, 8.192, 18.328], [5.712, 0.128, 19.304], [0.268, 6.578, 18.761], [7.418, 8.292, 22.493], [3.912, 5.57, 22.694], [7.411, 9.372, 18.859], [3.917, 0.324, 22.687], [5.663, 4.458, 22.985], [2.165, 3.083, 24.455], [9.359, 8.828, 15.295], [9.094, 4.174, 20.837], [7.332, 1.425, 18.752], [0.411, 7.045, 24.077], [7.453, 3.9, 18.807], [3.833, 7.94, 20.388], [9.162, 0.637, 24.501], [9.142, 9.456, 20.796], [7.415, 5.57, 22.694], [2.16, 4.456, 22.984], [3.915, 3.046, 22.498], [7.878, 2.676, 17.084], [3.698, 1.819, 15.567], [3.372, 3.751, 18.636], [9.832, 6.171, 15.12], [6.864, 7.994, 15.375], [2.31, 5.862, 17.069], [3.571, 4.407, 15.265], [5.628, 1.668, 20.676], [9.856, 4.232, 15.292], [5.394, 5.001, 17.431], [8.057, 0.516, 16.46], [10.367, 7.904, 13.056], [1.538, 1.343, 17.51], [2.616, 7.601, 16.586], [7.68, 9.762, 15.158], [5.777, 9.475, 20.929], [6.094, 2.623, 16.665], [5.782, 5.494, 19.175], [3.992, 6.274, 19.151], [2.938, 4.851, 14.189], [3.948, 0.078, 15.22], [9.845, 4.108, 13.307], [5.878, 5.615, 14.444], [8.929, 4.499, 17.032], [5.765, 10.331, 15.244], [0.493, 2.078, 17.155]]}, "structure_after_r2SCAN": {"cell_angstrom": [10.5, 10.5, 30.0], "elements": "O O O O O Si Si O Si Si Si Si O O O O O O Si O O O Si O Si Si O Si Si O O O O O O Si O O O O Si O O O O Si Si Si O O O Si Si Si O O O O O O O Si O O O Si O O Si Si O O Hf Hf O Hf Hf O Hf O O O O O Hf O O O O Hf O O Hf Hf Hf Hf Hf O Hf O O Hf Hf O O O O O O O O Hf O O Hf O Hf O O O O O Hf O O Hf O O O O O Hf O O O O Hf O Hf O O O Hf O Ta O O O O O O O Ta O O O O Ta Ta O O Ta O B Ta O O O O B", "tags": "11100010101011010011110001001100010111001110101101010011110111000111000021212112221112111112212111112221211122222222222121111112212221112112122211111111111111111111111111", "positions_angstrom": [[7.924, 0.265, 10.624], [1.567, 7.607, 10.344], [7.964, 10.371, 13.389], [3.056, 2.138, 5.612], [9.836, 2.84, 7.904], [6.588, 8.017, 8.861], [9.515, 7.9, 11.661], [6.633, 6.939, 7.657], [2.909, 8.263, 9.729], [5.746, 5.693, 7.169], [5.304, 4.905, 13.089], [9.728, 3.36, 6.35], [9.767, 9.1, 10.571], [8.693, 2.91, 15.018], [7.892, 8.933, 8.707], [1.984, 0.255, 11.59], [4.562, 0.267, 6.779], [6.863, 2.815, 7.845], [6.54, 7.146, 11.882], [1.507, 2.693, 12.237], [5.176, 3.319, 12.8], [6.285, 7.507, 10.338], [1.737, 2.535, 6.445], [1.404, 1.349, 7.522], [3.181, 6.99, 7.025], [0.745, 6.207, 10.308], [0.522, 5.616, 8.854], [4.098, 9.515, 7.646], [8.283, 0.84, 12.111], [3.577, 9.866, 13.432], [2.936, 9.624, 8.797], [5.341, 8.984, 8.535], [10.031, 4.957, 6.475], [9.886, 1.121, 12.204], [1.696, 6.51, 6.623], [0.847, 1.403, 11.53], [3.73, 8.858, 11.021], [1.474, 7.952, 15.084], [3.284, 7.019, 8.659], [5.412, 4.876, 8.53], [3.51, 10.247, 11.861], [0.557, 1.736, 9.984], [6.227, 5.549, 11.911], [1.871, 3.975, 7.214], [3.731, 5.378, 13.097], [6.883, 3.196, 6.25], [10.46, 7.73, 14.531], [0.95, 4.183, 12.515], [3.531, 8.483, 6.523], [1.625, 4.738, 13.914], [0.426, 2.668, 5.49], [5.78, 7.195, 14.652], [5.512, 3.273, 8.645], [0.095, 1.511, 8.477], [9.775, 6.525, 10.871], [8.011, 7.734, 12.216], [1.386, 5.085, 11.263], [9.333, 1.671, 20.123], [6.562, 4.777, 6.12], [4.669, 0.9, 11.672], [7.172, 2.005, 12.17], [8.8, 9.934, 9.549], [9.449, 0.382, 8.379], [4.343, 6.039, 6.444], [8.344, 2.953, 5.642], [5.637, 2.231, 11.686], [5.557, 2.826, 10.184], [5.638, 7.769, 13.096], [0.892, 5.282, 7.315], [4.426, 1.811, 6.403], [4.299, 2.592, 7.826], [5.72, 2.302, 5.555], [7.503, 1.866, 23.75], [0.528, 2.842, 20.136], [2.25, 0.722, 24.17], [0.542, 8.186, 19.918], [4.002, 1.872, 23.75], [4.31, 9.472, 18.65], [9.128, 0.209, 18.631], [2.247, 5.976, 24.178], [0.5, 3.126, 22.171], [9.25, 8.416, 24.119], [5.776, 7.064, 20.308], [0.43, 9.872, 18.516], [3.858, 2.746, 19.997], [5.755, 0.722, 24.173], [2.991, 9.821, 16.401], [0.752, 3.199, 15.925], [2.152, 1.61, 19.918], [7.53, 2.79, 20.133], [9.912, 2.013, 17.553], [0.498, 5.651, 22.363], [3.998, 7.126, 23.748], [2.439, 10.496, 18.427], [9.251, 9.783, 22.641], [4.345, 3.243, 16.662], [7.544, 8.107, 20.072], [5.707, 4.291, 20.328], [9.276, 5.47, 18.827], [9.256, 6.99, 20.279], [9.248, 5.974, 24.18], [0.499, 1.869, 23.751], [5.752, 9.787, 22.645], [4.281, 1.494, 18.237], [5.75, 5.978, 24.177], [2.283, 9.495, 20.439], [0.5, 4.185, 18.691], [2.269, 4.162, 20.565], [7.503, 0.401, 22.352], [5.75, 3.164, 24.125], [9.251, 3.16, 24.133], [2.249, 9.79, 22.641], [2.247, 8.417, 24.113], [0.499, 8.377, 22.16], [7.501, 7.123, 23.75], [0.499, 0.404, 22.355], [9.25, 4.533, 22.658], [7.51, 3.124, 22.172], [5.746, 8.418, 24.119], [4.436, 7.614, 15.492], [4.001, 8.378, 22.161], [7.472, 6.573, 18.532], [2.115, 5.527, 18.832], [2.141, 6.897, 20.383], [2.272, 8.251, 18.175], [5.823, 0.241, 18.968], [0.341, 6.682, 18.469], [7.505, 8.373, 22.163], [3.999, 5.65, 22.364], [7.469, 9.455, 18.513], [4.004, 0.404, 22.357], [5.75, 4.538, 22.655], [2.252, 3.163, 24.125], [9.528, 8.839, 15.234], [9.192, 4.237, 20.527], [7.444, 1.537, 18.456], [0.498, 7.125, 23.747], [7.588, 3.989, 18.521], [3.89, 8.041, 20.06], [9.249, 0.717, 24.171], [9.227, 9.519, 20.425], [7.502, 5.65, 22.364], [2.247, 4.536, 22.654], [4.002, 3.126, 22.168], [8.028, 2.788, 16.83], [3.889, 1.753, 15.235], [3.415, 3.872, 18.384], [9.981, 6.238, 14.869], [7.063, 7.906, 15.318], [2.277, 5.93, 16.789], [3.581, 4.302, 15.198], [5.724, 1.751, 20.356], [10.014, 4.304, 15.028], [5.456, 4.899, 17.204], [8.365, 0.454, 16.418], [10.494, 8.055, 12.931], [1.72, 1.531, 17.266], [2.728, 7.649, 16.433], [7.827, 9.711, 15.153], [5.894, 9.576, 20.591], [6.276, 2.654, 16.327], [5.849, 5.58, 18.86], [4.079, 6.434, 18.74], [3.004, 4.8, 14.12], [4.129, -0.005, 15.106], [9.934, 4.14, 13.046], [5.96, 5.574, 14.447], [9.02, 4.595, 16.725], [5.929, 10.25, 15.466], [0.648, 2.232, 16.918]]}, "run_times": ["melt and quench of 2 cells with the learned potential PET-MAD, 64 runs (170 atoms): 2,229 to 7,857 s each on 4 vCPUs (AMD EPYC, Intel Xeon).", "r²SCAN relaxation, 128 runs (170 atoms): 117 to 1,176 s each on 16 vCPUs (AMD EPYC, Intel Xeon).", "HSE06 single point, 4 runs (170 atoms): 427 to 1,407 s each on 16 vCPUs (AMD EPYC, Intel Xeon)."]}